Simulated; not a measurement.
{"formula": "Ba4AuSn", "space_group": "C2/c", "property": "orbital make-up of the electronic states", "method": {"name": "r²SCAN, with Löwdin's projections of the states", "program": "our DFT code", "known_error": "In our tests on 61 crystals, our DFT code and VASP agreed within 0.05 eV on a centre and 1 point on a share nine times in ten, but another choice of orbitals often changes a share by 10 to 60% of itself, and typically moves a centre by 0.1 eV, or by 0.3 for an early metal's d and 0.7 for a metal's p."}, "notes": ["Our DFT code projects the states on free atoms' orbitals, made orthogonal by Löwdin's method, and our own script averages over energy, so counts and shares are approximate.", "A shell's centre is the mean energy of the middle 80% of its filled states, over all its element's atoms, and its marks are the means around their 10% and 90% points. Its count includes its share of the bonds, so a formally empty shell has one too.", "Energies are from the Fermi level, and states are counted down to −12 eV, or −17 for Ba 5p, Sn 5s and Sn 5p. A shell may have gaps between its marks, so its centre is a mean and needn't be a level. Weight in a distant band can pull a mark far out, and the centre too.", "Densities of states are of both spins, and are converged to about 5%, except beside narrow peaks and in dips. Those at the Fermi level are averaged over about 0.1 eV, so beside a steep edge they take in its tail.", "The rest of the states lies in shells that aren't named, such as most elements' outer s, or in no orbital, as between the atoms. Most metals' empty p shells aren't projected on, so their neighbours' counts and shares take in part of that weight.", "The empty d shell of Ba is projected on for the shares, and not for the counts.", "The d shell of Ba is wide enough to take in part of the neighbours' states, so its weight at the Fermi level can be too high.", "These states are calculated without spin–orbit coupling, which would split Au 5d, Ba 5p and Sn 5p.", "The remaining notes are on the crystal's structure and ground state.", "r²SCAN can give a metal moments that are too large, or that the real one lacks, and can choose the wrong order."], "structure": {"cell": {"a": 10.817, "b": 15.715, "c": 7.913, "beta": 125.92}, "sites": [["Ba", "8f", 0.1218, 0.1824, 0.0911], ["Ba", "8f", 0.2094, 0.4454, 0.2808], ["Au", "4e", 0, -0.0008, 0.25], ["Sn", "4e", 0, 0.6324, 0.25]], "relaxed_in": "r²SCAN", "starting_structure": "a calculated one from the Alexandria database"}, "values": {"filled_shells": {"Ba 5p": {"electrons_per_atom": 6.0, "centre_eV": -14.53, "lower_mark_eV": -14.8, "upper_mark_eV": -14.3}, "Au 5d": {"electrons_per_atom": 9.8, "centre_eV": -4.6, "lower_mark_eV": -4.7, "upper_mark_eV": -4.4}, "Sn 5s": {"electrons_per_atom": 1.8, "centre_eV": -6.64, "lower_mark_eV": -6.7, "upper_mark_eV": -5.8}, "Sn 5p": {"electrons_per_atom": 4.3, "centre_eV": -1.23, "lower_mark_eV": -2.1, "upper_mark_eV": -0.5}}, "states_at_the_fermi_level_per_eV_per_atom": 0.69, "mean_states_per_eV_per_atom_in_ranges_from_the_fermi_level": {"−1.5 to 0 eV": 0.73, "−0.3 to 0 eV": 0.67, "0 to 0.3 eV": 0.7, "0 to 1.5 eV": 1.23}, "shares_at_the_fermi_level_percent": {"Ba 5d": 69, "Sn 5p": 8, "Au 5d": 1, "Sn 5s": 1, "the rest": 21}, "states_at_the_fermi_level_per_eV_per_atom_of_its_element": {"Ba 5d": 0.72, "Au 5d": 0.033, "Sn 5s": 0.024, "Sn 5p": 0.35}}, "ground_state": {"method": "r²SCAN", "program": "our DFT code", "energy_above_hull_meV_per_atom": 76, "magnetic_order": "ferromagnetic"}, "notes_on_the_results": {"notes": ["Within 1.5 eV of the Fermi level the density of states, per eV and atom and averaged over about 0.1 eV, is highest (1.68) at +0.80 eV. Within 1.5 eV of the Fermi level it is lowest (0.25) at −0.75 eV."]}, "run_times": {"this_property": ["Our DFT code, r²SCAN single point with density of states, 4 runs (12 atoms, 10×10×10 k-mesh for the density of states, spin-polarised): from 7.5 min (5×5×5 k-mesh) to 22 min (8×8×8 k-mesh) on 16 vCPUs, summing to 53 min.", "Our DFT code, r²SCAN single point with density of states, 2 runs (12 atoms, 8×8×8 k-mesh, 10×10×10 k-mesh for the density of states, spin-polarised): 6.1 to 22 min each on 32 vCPUs.", "Our DFT code, r²SCAN single point with density of states, with its SCF unconverged, 2 runs (12 atoms, 8×8×8 k-mesh, 10×10×10 k-mesh for the density of states, spin-polarised): 8.9 to 10 min each on 16 vCPUs (AMD EPYC).", "Together these used 34 vCPU-hours.", "Of these, the runs added for the analysis of the shells (methods run: r²SCAN) used 23 vCPU-hours.", "Of these, the runs added for the analysis of the Fermi level (methods run: r²SCAN) used 11 vCPU-hours.", "A calculation may also rest on runs that weren't added for it."]}}